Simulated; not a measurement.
{"formula": "KBO2", "space_group": "R-3c", "property": "electric field gradients and quadrupole couplings", "method": {"name": "r²SCAN", "program": "dft", "known_error": "In our tests on 74 crystals, 83 quadrupole couplings of various elements lay typically 10% from the measured ones, and within 25% four times in five, though small ones can be far off."}, "notes": ["The gradients are for atoms at rest. Vzz is the tensor's principal value of largest size. A coupling is the size of eQVzz/h, for the isotope's tabulated quadrupole moment Q (Stone, IAEA, INDC(NDS)-0833, 2021). A site's number counts its element's sites in the structure's order.", "The remaining notes are on the crystal's structure and ground state.", "The gap in r²SCAN is typically 20 to 30% too narrow, by our tests."], "values": {"sites": {"K": {"Vzz_1e21_V_per_m2": 0.27, "asymmetry": 0.42, "isotope": "39K", "quadrupole_coupling_size_MHz": 0.393, "highest_NQR_line_MHz": 0.202}, "B": {"Vzz_1e21_V_per_m2": 2.44, "asymmetry": 0.77, "Vzz_axis": "along c", "isotope": "11B", "quadrupole_coupling_size_MHz": 2.4, "highest_NQR_line_MHz": 1.31}, "O1": {"Vzz_1e21_V_per_m2": -6.91, "asymmetry": 0.11, "isotope": "17O", "quadrupole_coupling_size_MHz": 4.28, "highest_NQR_line_MHz": 1.28}, "O2": {"Vzz_1e21_V_per_m2": 7.84, "asymmetry": 0.44, "isotope": "17O", "quadrupole_coupling_size_MHz": 4.85, "highest_NQR_line_MHz": 1.41}}}, "structure": {"cell": {"a": 12.755, "c": 7.241}, "sites": [["K", "18e", 0.4391, 0, 0.25], ["B", "18e", 0.1132, 0, 0.25], ["O", "18e", 0.2163, 0, 0.25], ["O", "18e", 0.8917, 0, 0.25]], "relaxed_in": "r²SCAN", "starting_structure": "a measured one from the Crystallography Open Database"}, "ground_state": {"method": "r²SCAN", "program": "dft", "energy_above_hull_meV_per_atom": 0, "magnetic_order": "none"}, "notes_on_the_results": {"notes": ["By Löwdin's projections, B's p orbital along the axis of Vzz holds 0.57 electrons, and the two across it 0.63 each on average. These counts move charge from anions to cations, so they compare only between sites with like neighbours, and to about 0.03 electron. In our tests an imbalance of under 0.2 electron followed the gradient poorly."]}, "run_times": {"this_property": ["r²SCAN single point with electric field gradients (24 atoms, 5×5×5 k-mesh): 15 s on 4 vCPUs (AMD EPYC).", "r²SCAN single point (24 atoms, 5×5×5 k-mesh): 17 s on 4 vCPUs (AMD EPYC).", "Together these used 2.1 vCPU-minutes."]}}